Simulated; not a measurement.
{"formula": "Li8RhO6", "space_group": "R-3", "property": "orbital make-up of the electronic states", "method": {"name": "r²SCAN, with Löwdin's projections of the states", "program": "our DFT code", "known_error": "In our tests on 61 crystals, our DFT code and VASP agreed within 0.05 eV on a centre and 1 point on a share nine times in ten, but another choice of orbitals often changes a share by 10 to 60% of itself, and typically moves a centre by 0.1 eV, or by 0.3 for an early metal's d and 0.7 for a metal's p."}, "notes": ["Our DFT code projects the states on free atoms' orbitals, made orthogonal by Löwdin's method, and our own script averages over energy, so counts and shares are approximate.", "A shell's centre is the mean energy of the middle 80% of its filled states, over all its element's atoms, and its marks are the means around their 10% and 90% points. Its count includes its share of the bonds, so a formally empty shell has one too.", "What a shell has below the lowest energy that is counted, as in the 2s bands of N, O and F, is left out, so its count can be short.", "Energies are from the valence-band top, and states are counted down to −12 eV. A shell may have gaps between its marks, so its centre is a mean and needn't be a level. Weight in a distant band can pull a mark far out, and the centre too.", "The shares of the highest filled and the lowest empty state are means over any states that are degenerate with them. Those within 0.3 eV can differ, since a flatter band nearby can outweigh that state.", "The rest of the states lies in shells that aren't named, such as most elements' outer s, or in no orbital, as between the atoms. Most metals' empty p shells aren't projected on, so their neighbours' counts and shares take in part of that weight.", "The remaining notes are on the crystal's structure and ground state.", "r²SCAN can choose the wrong magnetic order, or give one to a crystal that really has none."], "caution": "The crystal's structure or ground state is in some doubt; see the notes after the results.", "values": {"filled_shells": {"Rh 4d": {"electrons_per_atom": 7.0, "centre_eV": -3.36, "lower_mark_eV": -5.5, "upper_mark_eV": -0.3}, "O 2p": {"electrons_per_atom": 5.3, "centre_eV": -2.94, "lower_mark_eV": -5.0, "upper_mark_eV": -1.3}}, "shares_within_0.3_eV_of_the_valence_band_top_percent": {"Rh 4d": 51, "O 2p": 46, "the rest": 3}, "shares_within_0.3_eV_of_the_conduction_band_bottom_percent": {"Rh 4d": 59, "O 2p": 37, "the rest": 3}, "shares_of_the_highest_filled_state_percent": {"O 2p": 50, "Rh 4d": 48, "the rest": 2}, "shares_of_the_lowest_empty_state_percent": {"Rh 4d": 62, "O 2p": 33, "the rest": 5}}, "structure": {"cell": {"a": 5.372, "c": 14.88}, "sites": [["Li", "6c", 0, 0, 0.3407], ["Li", "18f", 0.0172, 0.3178, 0.2161], ["Rh", "3a", 0, 0, 0], ["O", "18f", 0.0104, 0.3151, 0.0795]], "relaxed_in": "r²SCAN", "starting_structure": "a calculated one, made by putting other elements into a structure from the Materials Project or the Crystallography Open Database and relaxing it with the learned potential PET-OMat"}, "ground_state": {"method": "r²SCAN", "program": "our DFT code", "energy_above_hull_meV_per_atom": 8, "magnetic_order": "antiferromagnetic"}, "notes_on_the_results": {"notes": ["The remaining notes are on the crystal's structure and ground state.", "In its magnetic order, a distortion strains the crystal by up to 1.3% and shifts atoms by up to 0.06 Å, which is averaged out in the structure that is given.", "Without a U, the gap in r²SCAN of a compound with moments on an open d shell can be several times too narrow.", "The ground state leaves out spin–orbit coupling, which is strong on Rh, and can change or remove the moments, and with them the order and any gap."]}, "run_times": {"this_property": ["Our DFT code, r²SCAN single point with density of states (30 atoms, 144 k-points, 924-point k-mesh for the density of states, spin-polarised): 2.8 min on 16 vCPUs (Intel Xeon)."]}}